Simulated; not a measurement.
{"formula": "CoNi2Ir8", "space_group": "C2/m", "property": "magnetic ground state among collinear orders", "method": {"name": "r²SCAN", "program": "dft", "known_error": "On metals of V to Ni other than oxides and halides in our tests, it told rightly whether a magnet has a net moment or is an antiferromagnet in 82 of 96, made strong magnets' net moments 14% too large on average, and gave moments to 13 of 22 that have no magnetic order. Its competing phases and elements may have used any of our builds. Put on one zero, their energies agreed within 0.13 meV per atom in nine of ten, but about one magnetic run in fifty ended in another state."}, "notes": ["The moments are spins alone, and a site's is that within a sphere whose radius is about 0.4 of its atom's shortest bond.", "A label such as Ir1 counts that element's sites, in the structure's order.", "The values with spin–orbit coupling rest on a further run, with no atom moved and the spins started along c. All the others leave it out.", "r²SCAN puts the magnetic metals Cr, Fe and Co too low in energy beside many of their compounds, so one that has been made can seem unstable, most of all where that element is among its competing phases.", "Plain r²SCAN's moments in the antiferromagnetic metals that we tested were about right where the measured ones are large, but 1 to 2 μB too high where those are about 2 μB or less. Plain r²SCAN also gives moments, small or large, to many metals that have no magnetic order."], "caution": "Some of these results are doubtful; see the notes after them.", "structure": {"cell": {"a": 13.54, "b": 3.778, "c": 5.971, "beta": 105.71}, "sites": [["Co", "2a", 0, 0, 0], ["Ni", "4i", 0.2715, 0, 0.3628], ["Ir", "4i", 0.093, 0, 0.4564], ["Ir", "4i", 0.181, 0, 0.9068], ["Ir", "4i", 0.3614, 0, 0.8145], ["Ir", "4i", 0.4553, 0, 0.268]], "relaxed_in": "r²SCAN", "starting_structure": "a calculated one from the Alexandria database"}, "values": {"magnetic_order": "antiferromagnetic", "kind_of_order_is_decided_in_this_method": true, "net_moment_μB_per_formula_unit": 0.0, "site_moments_μB": {"Co": [1.96, -1.96], "Ni": [0.51, -0.51], "Ir1": [0.06, -0.06], "Ir2": [0.09, -0.09], "Ir4": [0.13, -0.13]}, "with_spin_orbit": {"sizes_of_spin_moments_μB": {"Co": 1.93, "Ni": 0.49}}, "without_it_on_the_same_k_points": {"sizes_of_spin_moments_μB": {"Co": 1.97, "Ni": 0.53}}, "list_of_orders": [{"order": "the ground state's order (spins opposed in none of the Co–Co pairs at 3.78 Å, none at 5.97 Å, all at 7.03 Å and none at 7.06 Å)", "energy_meV_per_magnetic_atom": -8.9}, {"order": "spins opposed in none of the Co–Co pairs at 3.78 Å, all at 5.97 Å, all at 7.03 Å and all at 7.06 Å", "energy_meV_per_magnetic_atom": -6.5}, {"order": "spins opposed in none of the Co–Co pairs at 3.78 Å, all at 5.97 Å, none at 7.03 Å and all at 7.06 Å", "energy_meV_per_magnetic_atom": -5.7}, {"order": "spins opposed in all of the Co–Co pairs at 3.78 Å, all at 5.97 Å, half at 7.03 Å and none at 7.06 Å", "energy_meV_per_magnetic_atom": -0.4}, {"order": "parallel spins", "energy_meV_per_magnetic_atom": 0}]}, "ground_state": {"method": "r²SCAN", "program": "dft", "energy_above_hull_meV_per_atom": 27}, "notes_on_the_results": {"notes": ["By their coarse meshes of k-points, the list's energies can be several meV off.", "Spins are opposed in all of the Ni–Ni pairs at 2.67 Å and in all of the Co–Ni pairs at 3.73 Å. The spins form alternating (210) layers, 1.6 Å apart.", "This is the lowest state found from eight collinear starts. The list's distances and energies, per Co or Ni atom, are from rougher runs with fewer k-points, on the structure relaxed from parallel spins. With the two compared states relaxed and with the full k-points, this state lies 9.2 meV per Co or Ni atom below parallel spins. The list leaves out further states, from +0.3 up."]}}